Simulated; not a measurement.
{"formula": "Nb2S3", "space_group": "C2/m", "property": "relaxed structure and formation energy", "method": {"name": "r²SCAN", "program": "dft", "known_error": "On compounds other than oxides and halides in our tests, it missed measured formation enthalpies by 0.06 eV per atom and volumes by 1.6% on average. Its competing phases and elements may have used any of our builds. Put on one zero, their energies agreed within 0.13 meV per atom in nine of ten, but about one magnetic run in fifty ended in another state."}, "notes": ["A learned potential took the relaxation's first steps, and DFT finished it. No distortion of lower symmetry was looked for, except any that an order of spins or orbitals brings, so the crystal may be unstable against one.", "The hull is built from a list of measured and predicted phases of these elements, in the same method. Most of those were relaxed by a learned potential and then loosely by DFT, which in a few left the potential's cell as it was.", "In our tests the cohesive energies of 22 transition metals missed by 0.4 eV per atom on average, and a compound carries its elements' errors in proportion.", "The states at the Fermi level are averaged over about 0.1 eV.", "A label such as Nb1 counts that element's sites, in the structure's order.", "The formation energy is relative to bcc Nb and orthorhombic S₈."], "caution": "Some of these results are doubtful; see the notes after them.", "values": {"formation_energy_eV_per_atom": -1.266, "energy_above_hull_meV_per_atom": 76, "cohesive_energy_eV_per_atom": 5.61, "band_gap_eV": 0.0, "states_at_fermi_level_per_eV_per_atom": 0.36, "unenhanced_sommerfeld_coefficient_mJ_per_K2_per_mol_of_atoms": 0.85, "density_g_per_cm3": 5.19, "volume_Å3_per_atom": 18.05, "magnetic_order": "ferromagnetic", "kind_of_order_is_decided_in_this_method": false, "net_moment_μB_per_formula_unit": 0.09, "dimensions_of_bonding": 3, "is_polar": false, "nearest_neighbours_Å": {"Nb–S": 2.45}, "neighbours": {"Nb1": "6 S at 2.45 to 2.79 Å and 2 Nb at 2.92 Å [NbS₆ octahedron, uneven bonds, angles 82 to 107°]", "Nb2": "6 S (3 at 2.48, 2 at 2.53 and 1 at 2.65 Å) and 5 Nb (2 at 3.00, 1 at 3.24 and 2 at 3.34 Å) [NbS₆ octahedron, angles 81 to 106°]", "S1": "4 Nb (3 at 2.48 and 1 at 2.79 Å)", "S2": "4 Nb (1 at 2.45, 2 at 2.47 and 1 at 2.65 Å)", "S3": "4 Nb (2 at 2.51 and 2 at 2.53 Å)"}, "lowest_mixture_of_other_formulas": [{"formula": "Nb5S8", "space_group": "P312", "share_of_atoms": 0.65, "formation_energy_eV_per_atom": -1.313, "structure_is_from": "the Materials Project"}, {"formula": "Nb3S4", "space_group": "P6_3/m", "share_of_atoms": 0.35, "formation_energy_eV_per_atom": -1.303, "structure_is_from": "the Materials Project"}], "energy_above_that_mixture_meV_per_atom": 44}, "measured": ["Measured on Nb2S3 (phase not stated): density 6 g/cm³ (x-ray).", "Measured on Nb2S3 (phase not stated): density 5.9 g/cm³ (pycnometry)."], "structure": {"cell": {"a": 13.47, "b": 3.343, "c": 9.688, "beta": 124.16}, "sites": [["Nb", "4i", 0.1552, 0, 0.3685], ["Nb", "4i", 0.2556, 0, 0.1327], ["S", "4i", 0.0951, 0, 0.8302], ["S", "4i", 0.3661, 0, 0.4616], ["S", "4i", 0.3759, 0, 0.8458]], "relaxed_in": "r²SCAN", "before_relaxation": {"source": "a guess, made by putting other elements into another crystal's structure, and relaxing or resizing it with learned potentials", "space_group": "C2/m", "cell": {"a": 13.504, "b": 3.351, "c": 9.7, "beta": 124.14}, "sites": [["Nb", "4i", 0.159, 0, 0.3752], ["Nb", "4i", 0.2546, 0, 0.1277], ["S", "4i", 0.0958, 0, 0.8257], ["S", "4i", 0.3665, 0, 0.4603], ["S", "4i", 0.3742, 0, 0.8431]]}}, "notes_on_the_results": {"notes": ["Through its 6 S, each Nb shares a face with 1 Nb, edges with 4 Nb, and corners with 7 Nb (Nb–S–Nb 127 to 137°).", "The crystal lies 76 meV per atom above another structure of this formula, one from our own calculations in space group P6_322. That structure has a formation energy of −1.341 eV per atom and 18.6 Å³ per atom, and is listed with 20 atoms in its primitive cell. On its own mesh of k-points, that structure's gap is 0.4 eV in r²SCAN (a full calculation may find another magnetic order, and a gap that differs by about 1 eV).", "The relaxed crystal is itself among the listed phases, one built by analogy with a form of Nb₂Te₃.", "The magnetic order is undecided, since the lowest states are too close to rank with confidence. DFT often gives a metal weak moments that the real one lacks, so this one's may not be real."]}, "run_times": {"relaxation_and_ground_state": ["The learned potential PET-MAD, first guess at the structure, which DFT may not use (10 atoms): 10 s on 4 vCPUs (Intel Xeon).", "r²SCAN single point, 2 runs (10 atoms): 9 s (54 k-points, spin-polarised) and 10 s (225 k-points, light settings) on 4 vCPUs (AMD EPYC).", "r²SCAN single point, 11 runs: from 6 s (10 atoms, 216 k-points, spin-polarised, light settings) to 16 s (10 atoms, 225 k-points, spin-polarised, light settings) on 16 vCPUs (AMD EPYC), summing to 1.9 min.", "r²SCAN relaxation, 2 runs (10 atoms): 18 s (540 k-points, 6 steps) and 22 s (240 k-points, spin-polarised, 7 steps) on 16 vCPUs (AMD EPYC).", "r²SCAN single point with band energies (10 atoms, 540 k-points, bands at 347 k-points, spin-polarised): 25 s on 16 vCPUs (AMD EPYC).", "Together these used 49 vCPU-minutes."]}}